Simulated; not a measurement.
{"formula": "SiC", "space_group": "P6_3mc", "property": "point defect", "of": {"defect": "Al on Si's site", "site": ["Si", "2b", "1/3", "2/3", 0.0625]}, "method": {"name": "r²SCAN supercell at one k-point, searched from several starting structures in PBEsol, corrected for its size, and set against HSE06's band edges", "program": "VASP 6.6.1, with our DFT code for the band edges and the permittivity, and pydefect 0.10.1 for the correction", "known_error": "Twenty-four acceptors' levels were 0.26 eV from measured ones on average, and mostly too deep; formation energies were 0.5 eV off for Schottky and Frenkel pairs, nearly all in halides, and a like calculation of neutral oxygen vacancies was 0.8 eV off."}, "notes": ["Only the nearest neighbours are listed, so longer bonds may be left out.", "The remaining notes are on the crystal's structure and ground state.", "The gap in r²SCAN is typically 20 to 30% too narrow, by our tests."], "caution": "Some of these results are doubtful; see the notes after them.", "values": {"stable_charges": null, "transition_levels": null, "formation_energy_with_fermi_level_at_valence_band_top_eV": null, "formation_energy_with_fermi_level_in_mid_gap_eV": null}, "structure": {"cell": {"a": 3.078, "c": 40.289}, "sites": [["Si", "2a", 0, 0, 0], ["Si", "2a", 0, 0, 0.125], ["Si", "2a", 0, 0, 0.2501], ["Si", "2b", "1/3", "2/3", 0.0625], ["Si", "2b", "1/3", "2/3", 0.3125], ["Si", "2b", "1/3", "2/3", 0.4376], ["Si", "2b", "1/3", "2/3", 0.6876], ["Si", "2b", "1/3", "2/3", 0.8751], ["C", "2a", 0, 0, 0.0469], ["C", "2a", 0, 0, 0.1719], ["C", "2a", 0, 0, 0.297], ["C", "2b", "1/3", "2/3", 0.1095], ["C", "2b", "1/3", "2/3", 0.3594], ["C", "2b", "1/3", "2/3", 0.4844], ["C", "2b", "1/3", "2/3", 0.7346], ["C", "2b", "1/3", "2/3", 0.9221]], "relaxed_in": "r²SCAN", "starting_structure": "a calculated one from the Materials Project"}, "ground_state": {"method": "r²SCAN", "program": "our DFT code", "energy_above_hull_meV_per_atom": 0, "magnetic_order": "none"}, "notes_on_the_results": {"notes": ["Charges from +1 to −1 were calculated, in a supercell of 288 atoms whose images lie 9.2 Å apart. There, at one mean-value k-point, away from Γ, VASP relaxed ten defect structures with PBEsol, and then, with r²SCAN, the best at each charge that the defect held. A relaxation stops, often at its first step in the second functional, once it is predicted to gain under 4 meV more in the first or 8 meV in the second, and that gain is counted. One that runs out of steps may have up to 50 meV left. The size correction (after Kumagai and Oba) uses a static permittivity of 9.8 to 10.3 by axis. Of three sites it is on the one that is lowest at a charge of −1, by 0.06 and 0.06 eV in PBEsol. Its other charges were started only there, and on another site its levels may differ. Of the eight sites that Si has, only three were calculated.", "The band edges are HSE06's, by our DFT code, 2.9 eV apart. Aligned by the mean electrostatic potential, HSE06's valence-band top lies 0.49 eV below r²SCAN's, and its conduction-band bottom 0.03 eV above r²SCAN's, whose gap is 2.35 eV with the supercell's settings. Unless it is said below, a deep level stays put while those edges move, so its depth changes by that edge's shift.", "The defect's levels aren't settled, since at a charge of +1 a run didn't finish or didn't settle.", "The study goes on without counting those runs of the defect, so none of the numbers below is settled. As the Fermi level rises through the gap, the defect's charge goes from 0 to −1. (0/−1) lies 0.50 eV above the valence-band top and 2.37 eV below the conduction-band bottom: its hole traps itself on a single C (one with 1 Al and 3 Si neighbours), though it is at the point of spreading. That comes from the closed shell's own orbital, counted from the band edge, which avoids the self-interaction that spreads such a carrier. This level moves with that edge, so HSE06's shift is no part of its depth. In our tests a carrier that spreads this far over its neighbours came out 0.2 to 0.3 eV too deep in a cell of the usual size.", "At a charge of −1, it has 4 C at 1.97 Å, where Si had 4 C at 1.89 Å. At a charge of 0 the defect has the trapped hole. 31% of its orbital is on one C, with 30% in all on three more C nearby. The first C's 3 bonds to Si, of 1.85 Å, lengthen by 0.03 Å, and its bond to Al, of 1.96 Å, lengthens by 0.15 Å.", "Formation energy, not settled: 0.74 eV with the Fermi level in mid-gap (1.67 eV at the valence-band top and −0.70 eV at the conduction-band bottom), under the conditions of growth that favour the defect most, with chemical potentials, counted from the elements at 0 K, of −0.39 eV for Al and −0.60 eV for Si, in equilibrium with elemental C and solid Al₄C₃ from the Materials Project. Where the energy is below zero, the defect would form until it had moved the Fermi level.", "At a charge of 0 the defect can capture an electron from the conduction-band bottom, which frees 2.37 eV. Its luminescence isn't settled, since its levels aren't, so these numbers are only for information. The atoms then move, by 1.0 amu^½ Å in mass-weighted distance, and give 0.45 eV to phonons, so the emission peaks at 1.92 eV. By the forces that set off that motion, the phonons' mean energy is 93 meV, and so the Huang–Rhys factor is 4.9. That makes the band 0.48 eV wide at half its height in the cold, and 0.50 eV at 300 K. The two states' parabolas cross 2.0 eV up, which is the classical barrier to capture without light. Any error in HSE06's gap passes into these energies.", "At a charge of +1 at least one starting structure didn't settle, or rearranged the whole cell, and is left out. Not every starting structure settled in the search for a distortion that traps a hole at a charge of −1, so a lower state at a charge of 0 may have been missed.", "The remaining notes are on the crystal's structure and ground state.", "One structure of this formula that might lie lower, SiC (a second form in space group R3m, with 98 atoms in its primitive cell), went uncalculated, so the energy above the hull may be too low."]}, "run_times": {"this_property": ["Our DFT code, r²SCAN single point (32 atoms, 64 k-points): 8 s on 4 vCPUs (AMD EPYC).", "Our DFT code, HSE06 single point (32 atoms, 64 k-points): 62 s on 16 vCPUs (AMD EPYC).", "Our DFT code, r²SCAN single point with band energies (32 atoms, 100 k-points, bands at 4 k-points): 11 s on 4 vCPUs (AMD EPYC).", "Our DFT code, r²SCAN DFPT Γ-point phonons, permittivity and Born charges with their ground state (32 atoms, 64 k-points, further k-points of its own for the field's response): 94 s on 16 vCPUs (AMD EPYC).", "pydefect, finite-size charge corrections, 15 runs: 3 to 10 s each on 4 vCPUs, summing to 86 s.", "Its runs, timed or not, include those on the perfect crystal, and any on an element, but not those behind its hull of competing phases."]}}